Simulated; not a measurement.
{"formula": "SrIn2Sn6", "space_group": "Cmmm", "property": "relaxed structure and formation energy", "method": {"name": "r²SCAN", "program": "dft", "known_error": "On alloys and other crystals with few anions or none in our tests, it missed measured formation enthalpies by 0.05 eV per atom and volumes by 1.5% on average. Its competing phases and elements may have used any of our builds. Put on one zero, their energies agreed within 0.13 meV per atom in nine of ten, but about one magnetic run in fifty ended in another state."}, "notes": ["A learned potential took the relaxation's first steps, and DFT finished it. No distortion of lower symmetry was looked for, except any that an order of spins or orbitals brings, so the crystal may be unstable against one.", "The values with spin–orbit coupling rest on a further run, with no atom moved. All the others leave it out.", "The hull is built from a list of measured and predicted phases of these elements, in the same method. Most of those were relaxed by a learned potential and then loosely by DFT, which in a few left the potential's cell as it was.", "The states at the Fermi level are averaged over about 0.1 eV.", "A label such as Sn1 counts that element's sites, in the structure's order.", "The formation energy is relative to fcc Sr (ferromagnetic in r²SCAN, unlike the real metal; the moments lower that metal by about 8 meV per Sr atom), tetragonal In and grey Sn.", "Our list of phases has no other structure of this formula, so none was compared.", "r²SCAN puts grey tin, the reference for Sn, about 0.1 eV per atom too far below white tin, the metal (against the real difference in Mehl et al., arXiv:2010.07168). So a metal's formation energy can be about 0.1 eV too high for each Sn atom, as our fit to measured intermetallics also finds, with a wide scatter. That changes its energy above the hull only where elemental Sn is a competing phase."], "values": {"formation_energy_eV_per_atom": -0.049, "energy_above_hull_meV_per_atom": 167, "cohesive_energy_eV_per_atom": 2.95, "band_gap_eV": 0.0, "states_at_fermi_level_per_eV_per_atom": 0.4, "unenhanced_sommerfeld_coefficient_mJ_per_K2_per_mol_of_atoms": 0.95, "density_g_per_cm3": 6.68, "volume_Å3_per_atom": 28.42, "magnetic_order": "none", "formation_energy_with_spin_orbit_eV_per_atom": -0.047, "band_gap_with_spin_orbit_eV": 0.0, "states_at_fermi_level_with_spin_orbit_per_eV_per_atom": 0.41, "dimensions_of_bonding": 3, "is_polar": false, "nearest_neighbours_Å": {"Sn–Sn": 2.92, "In–In": 3.3, "Sr–Sr": 3.3}, "neighbours": {"Sr": "2 Sr at 3.30 Å and 12 Sn (8 at 3.48 and 4 at 3.69 Å)", "In": "3 In (2 at 3.30 and 1 at 3.64 Å) and 8 Sn (4 at 3.37 and 4 at 3.41 Å)", "Sn1": "4 Sn (2 at 3.09 and 2 at 3.30 Å), 4 In at 3.37 Å and 2 Sr at 3.69 Å", "Sn2": "5 Sn at 2.92 to 3.30 Å, 2 In at 3.41 Å and 2 Sr at 3.48 Å"}, "lowest_mixture_of_other_formulas": [{"formula": "Sn", "share_of_atoms": 0.593}, {"formula": "SrInSn", "space_group": "P6_3/mmc", "share_of_atoms": 0.222, "formation_energy_eV_per_atom": -0.633, "structure_is_by_analogy": true}, {"formula": "SrIn4", "space_group": "I4/mmm", "share_of_atoms": 0.185, "formation_energy_eV_per_atom": -0.407, "structure_is_from": "the Materials Project"}], "energy_above_that_mixture_meV_per_atom": 167}, "structure": {"cell": {"a": 11.213, "b": 13.836, "c": 3.297}, "sites": [["Sr", "2a", 0, 0, 0], ["In", "4i", 0, 0.3686, 0], ["Sn", "4h", 0.2943, 0, 0.5], ["Sn", "8q", 0.1447, 0.1878, 0.5]], "relaxed_in": "r²SCAN", "before_relaxation": {"source": "a calculated one from the Alexandria database", "space_group": "Cmmm", "cell": {"a": 11.134, "b": 13.855, "c": 3.387}, "sites": [["Sr", "2a", 0, 0, 0], ["In", "4i", 0, 0.3657, 0], ["Sn", "4h", 0.2999, 0, 0.5], ["Sn", "8q", 0.1453, 0.1872, 0.5]]}}, "notes_on_the_results": {"notes": ["No lower state came from starting with parallel or opposed spins."]}, "run_times": {"relaxation_and_ground_state": ["The learned potential PET-MAD, first guess at the structure, which DFT may not use (9 atoms): 11 s on 4 vCPUs (Intel Xeon).", "r²SCAN single point, 6 runs (9 atoms): from 11 s (128 k-points, light settings) to 39 s (128 k-points, spin-polarised, light settings) on 4 vCPUs (Intel Xeon), summing to 2.4 min.", "r²SCAN single point, 4 runs (18 atoms, spin-polarised, light settings): from 6 s to 10 s (both of those: 64 k-points) on 16 vCPUs (AMD EPYC), summing to 30 s.", "r²SCAN relaxation, 2 runs (9 atoms): 10 s (384 k-points, 6 steps) and 11 s (168 k-points, 7 steps) on 16 vCPUs (AMD EPYC).", "r²SCAN single point with band energies (9 atoms, 180 k-points, bands at 166 k-points): 10 s on 16 vCPUs (AMD EPYC).", "r²SCAN single point with density of states (9 atoms, 96 k-points, 768-point k-mesh for the density of states): 8 s on 16 vCPUs (AMD EPYC).", "r²SCAN+SOC single point with density of states (9 atoms, 96 k-points, 768-point k-mesh for the density of states): 36 s on 16 vCPUs (AMD EPYC).", "Together these used 38 vCPU-minutes."]}}